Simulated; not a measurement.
{"formula": "KLiBi2F8", "space_group": "P-1", "property": "spin–orbit splittings at the band edges", "method": {"name": "r²SCAN with spin–orbit coupling", "program": "dft", "known_error": "In our tests on 11 semiconductors with no atom heavier than tellurium, r²SCAN's split-off energies were typically 5% under the measured ones (in Carrier and Wei, arXiv:cond-mat/0403409), while its gaps are usually too narrow, and its spin splittings have had only one test against measurement (Sakano et al., arXiv:1205.3005)."}, "notes": ["The bands, and so the gap, were made self-consistent with spin–orbit coupling, with no atom moved.", "The crystal has an inversion, which with time reversal keeps every level twofold, so no band's spins are split.", "Coordinates of k are in the reciprocal axes of the conventional cell.", "The remaining notes are on the crystal's structure and ground state.", "Without spin–orbit coupling, the gap in r²SCAN of a compound of Pb, Bi or Po can be far wider than the real one, as it is in PbTe and Bi₂Te₃.", "With spin–orbit coupling a gap in r²SCAN is usually too narrow, so it needn't be nearer the real one than the gap without."], "structure": {"cell": {"a": 4.094, "b": 5.831, "c": 7.724, "alpha": 96.06, "beta": 91.47, "gamma": 89.56}, "sites": [["K", "1a", 0, 0, 0], ["Li", "1b", 0, 0, 0.5], ["Bi", "2i", 0.4715, 0.4609, 0.7409], ["F", "2i", 0.0018, 0.3585, 0.2424], ["F", "2i", 0.0402, 0.1914, 0.7034], ["F", "2i", 0.4772, 0.7336, 0.5483], ["F", "2i", 0.5015, 0.7202, 0.9901]], "relaxed_in": "r²SCAN", "starting_structure": "a calculated one from the Alexandria database"}, "values": {"r²SCAN_gap_without_the_coupling_eV": 4.57, "r²SCAN_gap_with_the_coupling_eV": 4.01, "valence_top_at": "near k = (−0.5, 0.33, 0.25)", "conduction_bottom_at": "zone-boundary point k = (0, 0.5, 0)", "valence_spin_splitting_meV": 0, "valence_spin_splitting_coefficient_α_eV_Å": 0, "conduction_spin_splitting_meV": 0, "conduction_spin_splitting_coefficient_α_eV_Å": 0}, "ground_state": {"method": "r²SCAN", "program": "dft", "energy_above_hull_meV_per_atom": 69, "magnetic_order": "none"}, "notes_on_the_results": {"notes": ["Without the coupling, neither edge is a threefold level that lies clear of the other bands, so no split-off energy is given."]}, "run_times": {"this_property": ["r²SCAN+SOC single point with band energies (12 atoms, 48 k-points, with a search for the band edges over many further k-points): 11 s on 16 vCPUs (Intel Xeon)."]}}